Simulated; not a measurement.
{"material": "amorphous As₂₄Ge₁₉Sb₁₁Se₄₆", "family": "infrared chalcogenide glasses", "design": {"base": "Se", "second": "Sb", "second_percent": 11, "third": "Ge", "third_percent": 19, "fourth": "As", "fourth_percent": 24}, "nominal_atomic_percent": {"As": 24.0, "Ge": 19.0, "Sb": 11.0, "Se": 46.0}, "method": "One cell of this glass, which learned potentials quenched from the melt and DFT then relaxed. One cell's values scatter about the glass's. The melts were cooled under a load, which was chosen to bring six trial glasses near their measured densities. So fast a quench leaves more disorder than a real glass has, and the composition may really crystallise or unmix. VASP then calculated the cells in r²SCAN+rVV10 at one k-point, without spin. A cell counts as relaxed if no force is over 0.15 eV/Å. A learned potential proposes how the ions follow a strain or a field, and directions in which it slides are pinned. That can leave one cell's modulus a fifth too high. The moduli are Voigt's averages, an upper bound. Neighbours are counted within 0.4 Å of the sum of their covalent radii but not across four-membered rings, and their means are over the atoms. The mean bond length averages each kind of bond's median. The formation energy is from the elements' crystals and molecules, whose runs had their own cutoff and k-meshes, with no correction. The electrons' responses are plain r²SCAN's. The spectrum is of independent electrons on a finer mesh, with the empty bands raised by HSE06's shift. Tauc's line is fitted where α is 100,000 to 400,000 per cm. The index is at 1550 nm, from that spectrum alone. The index leaves out the defects' absorption, below the Tauc gap or under 0.25 eV in r²SCAN. A nearly gapless cell's index can be a fifth from the others'.", "check_against_measurements": {"summary": "Against measurements on chalcogenide films and glasses, this method's mean error, and its root-mean-square error in a change, were: density 3% low and 4% (32 cases, and 1 with no value); Young's modulus 14% low and 20% (32 cases); index 7% high and 11% (18 cases); dielectric constant κ 4% high and 24% (8 cases, and 2 with no value); Tauc gap 22% low and 29% (27 cases). Over amorphous materials of all sorts, they were 1% high and 2% for 50 bond lengths, and 1% high and 13% for 53 coordination numbers. Between like materials the Tauc gap did no better than predicting no change. There were too few cases to judge dielectric constant κ. No formation energy or thermal conductivity was compared.", "properties": {"density": {"bar": "met", "least_change_taken_as_resolved": "10%"}, "Young's modulus": {"bar": "missed, with an error in a change of 20%, against a bar of 13% and 44% for predicting no change", "least_change_taken_as_resolved": "22%"}, "refractive index": {"bar": "missed, with an error in a change of 11%, against a bar of 3.5% and 22% for predicting no change", "least_change_taken_as_resolved": "13%"}, "mean bond length": {"bar": "missed, with an error in a change of 2.7% among films, against a bar of 2% and 22% for predicting no change", "least_change_taken_as_resolved": "4%"}, "mean coordination number": {"bar": "missed, with an error in a change of 13% (15% among films), against a bar of 10% and 69% for predicting no change", "least_change_taken_as_resolved": "17%"}}, "failed": {"Tauc gap, between like materials": "an error in a change of 29%, against a bar of 9% and 24% for predicting no change"}}, "atoms_in_the_cell": {"As": 25, "Ge": 19, "Sb": 11, "Se": 47}, "density_g_per_cm3": 4.697, "youngs_modulus_gpa": 20.259, "mean_coordination": 2.725, "mean_bond_length_angstrom": 2.479, "formation_energy_ev_per_atom": -0.093, "static_dielectric_constant": 12.765, "refractive_index": 3.095, "tauc_gap_ev": 1.294, "bulk_modulus_gpa": 16.589, "shear_modulus_gpa": 7.813, "electronic_dielectric_constant": 8.75, "hse06_gap_between_levels_at_gamma_ev": 0.851, "failures": [], "structure_from_the_learned_potential": {"cubic_cell_side_angstrom": 14.271, "positions_angstrom": {"As": [[9.391, 14.173, 7.619], [8.865, 11.999, 6.449], [10.671, 5.803, 5.47], [2.829, 3.238, 9.945], [12.761, 6.062, 4.167], [13.023, 3.758, 13.694], [4.006, 1.51, 7.627], [1.645, 4.824, 5.855], [5.276, 6.974, 1.149], [8.027, 0.303, 13.409], [6.215, 6.282, 12.24], [4.262, 5.581, 13.551], [5.966, 2.094, 1.086], [9.798, 11.897, 3.021], [8.225, 3.787, 7.015], [6.803, 8.746, 3.171], [0.255, 11.079, 11.404], [5.899, 4.448, 6.481], [7.347, 6.047, 0.146], [12.783, 5.812, 12.349], [6.06, 0.588, 6.637], [9.471, 2.795, 4.017], [0.178, 4.254, 3.993], [2.344, 11.481, 1.647], [0.895, 5.753, 8.788]], "Ge": [[9.097, 9.551, 3.249], [2.1, 10.259, 12.805], [8.83, 8.686, 10.206], [2.502, 7.027, 12.537], [6.635, 5.837, 4.613], [2.83, 0.913, 5.635], [14.02, 14.174, 4.365], [5.572, 10.927, 2.838], [4.603, 1.081, 12.035], [5.938, 8.78, 12.216], [2.918, 12.937, 4.656], [0.735, 5.732, 11.292], [9.107, 5.2, 8.857], [14.154, 7.907, 4.996], [8.508, 8.193, 14.123], [10.901, 11.855, 9.98], [13.047, 13.969, 0.688], [3.522, 13.755, 8.925], [11.718, 4.61, 10.507]], "Sb": [[12.012, 0.631, 7.545], [11.622, 2.649, 2.428], [13.21, 7.089, 1.69], [11.828, 1.711, 12.306], [6.111, 2.453, 4.686], [4.179, 10.654, 7.724], [7.488, 1.76, 8.561], [12.663, 10.27, 13.219], [1.194, 8.427, 8.391], [9.02, 5.382, 3.34], [11.232, 11.281, 5.255]], "Se": [[9.407, 4.105, 10.982], [3.878, 1.667, 14.194], [3.551, 13.413, 2.449], [2.036, 12.078, 8.089], [7.709, 7.087, 8.851], [4.833, 11.702, 5.385], [2.095, 7.115, 5.472], [10.862, 0.622, 0.95], [8.107, 12.947, 4.38], [13.34, 8.891, 6.971], [3.514, 11.824, 13.81], [6.825, 9.942, 14.141], [3.583, 2.408, 3.98], [5.472, 12.418, 9.126], [9.903, 7.912, 12.158], [12.863, 2.571, 10.013], [0.303, 0.751, 2.209], [6.479, 8.067, 5.412], [11.385, 5.913, 8.548], [1.028, 5.548, 2.12], [6.299, 13.732, 11.94], [6.982, 10.101, 10.517], [10.455, 9.8, 8.869], [11.703, 14.226, 4.876], [0.702, 12.013, 4.694], [10.847, 11.903, 12.338], [4.895, 5.424, 2.967], [13.938, 0.261, 12.86], [11.215, 3.379, 5.62], [10.291, 8.686, 1.329], [11.092, 4.524, 0.689], [3.267, 5.49, 9.121], [10.192, 8.772, 5.196], [1.495, 8.414, 14.241], [13.963, 9.237, 3.066], [12.969, 11.662, 1.138], [7.029, 14.194, 1.302], [14.022, 8.869, 10.581], [7.534, 2.67, 13.585], [3.527, 9.647, 2.616], [2.652, 0.105, 11.043], [0.556, 1.411, 6.032], [9.16, 13.444, 9.858], [3.615, 8.956, 11.313], [5.145, 3.023, 10.705], [1.686, 3.667, 12.039], [12.791, 12.712, 8.774]]}}, "structure_relaxed_by_dft": {"cubic_cell_side_angstrom": 14.319, "positions_angstrom": {"As": [[9.524, 14.268, 7.651], [8.921, 12.058, 6.481], [10.927, 5.842, 5.471], [2.904, 3.356, 9.958], [12.984, 5.896, 4.065], [12.983, 3.75, 13.775], [4.095, 1.528, 7.561], [1.838, 4.857, 5.788], [5.396, 6.855, 1.124], [8.042, 0.194, 13.578], [6.096, 6.842, 12.289], [4.273, 5.707, 13.494], [6.014, 2.086, 1.146], [9.905, 11.923, 3.008], [8.285, 3.945, 7.049], [6.975, 8.639, 2.987], [0.027, 11.231, 11.343], [5.899, 4.482, 6.544], [7.406, 6.068, 14.233], [12.762, 5.801, 12.434], [6.162, 0.56, 6.641], [9.673, 2.806, 4.198], [0.594, 4.2, 3.895], [2.404, 11.301, 1.539], [0.891, 5.888, 8.987]], "Ge": [[9.22, 9.553, 3.218], [1.924, 10.336, 12.558], [8.595, 8.84, 10.462], [2.396, 7.156, 12.69], [6.686, 5.861, 4.658], [2.974, 0.704, 5.594], [14.108, 14.201, 4.331], [5.978, 10.834, 2.324], [4.704, 1.199, 12.07], [5.564, 9.385, 12.911], [2.897, 12.71, 4.702], [0.723, 5.785, 11.47], [9.037, 5.348, 8.972], [14.223, 7.805, 5.022], [8.722, 8.16, 14.302], [10.822, 11.856, 10.011], [13.104, 13.995, 0.673], [3.606, 13.875, 8.963], [11.66, 4.639, 10.57]], "Sb": [[12.163, 0.515, 7.545], [11.78, 2.658, 2.527], [13.378, 7.077, 1.678], [11.762, 1.712, 12.386], [6.262, 2.471, 4.753], [4.009, 10.665, 7.981], [7.65, 1.804, 8.476], [12.617, 10.326, 13.241], [1.038, 8.545, 8.51], [9.124, 5.366, 3.461], [11.257, 11.229, 5.297]], "Se": [[9.352, 4.196, 11.08], [3.94, 1.801, 14.218], [3.554, 13.219, 2.48], [1.975, 12.271, 8.274], [7.625, 7.219, 8.948], [4.23, 10.875, 5.386], [2.165, 7.215, 5.469], [10.946, 0.632, 1.042], [8.147, 12.904, 4.383], [13.222, 8.668, 6.973], [3.122, 12.059, 13.654], [7.501, 10.218, 0.134], [3.871, 2.034, 3.829], [5.532, 12.514, 9.034], [9.957, 7.996, 12.218], [12.724, 2.561, 10.069], [0.358, 0.69, 2.159], [6.435, 8.143, 5.272], [11.34, 6.011, 8.66], [1.23, 5.645, 1.987], [6.364, 13.857, 11.948], [6.857, 10.286, 10.913], [10.194, 9.837, 8.974], [11.801, 14.298, 4.878], [0.591, 12.025, 4.761], [10.83, 12.019, 12.37], [5.063, 5.277, 2.956], [13.92, 0.307, 12.871], [11.374, 3.433, 5.843], [10.577, 8.516, 1.495], [11.098, 4.501, 0.81], [3.286, 5.656, 9.292], [9.958, 8.898, 5.377], [1.265, 8.696, 14.184], [13.998, 9.216, 3.125], [13.054, 11.689, 1.12], [6.855, 14.128, 1.321], [13.654, 9.094, 10.448], [7.672, 2.589, 13.751], [3.938, 9.543, 2.043], [2.76, 0.213, 11.096], [0.726, 1.413, 5.898], [9.242, 13.616, 9.902], [3.193, 8.842, 11.11], [5.224, 3.138, 10.743], [1.586, 3.606, 11.986], [12.655, 12.465, 8.54]]}}, "run_times": ["melt and quench on a learned NEP in LAMMPS, and an anneal on PET-MAD-S 1.6, 6 runs (98 to 102 atoms): 1,556 to 1,648 s each on 4 vCPUs (AMD EPYC).", "r²SCAN+rVV10 relaxation in VASP, 6 runs (98 to 102 atoms): 429 to 1,632 s each on 16 vCPUs (AMD EPYC).", "r²SCAN response to a field in VASP, 4 runs (98 to 102 atoms): 2,471 to 4,043 s each on 16 vCPUs (AMD EPYC).", "r²SCAN+rVV10 force constants in VASP, 3 runs (98 to 102 atoms): 418 to 565 s each on 16 vCPUs (AMD EPYC, Intel Xeon).", "r²SCAN+rVV10 elastic constants in VASP, 6 runs (98 to 102 atoms): 713 to 1,601 s each on 16 vCPUs (AMD EPYC, Intel Xeon).", "HSE06 levels in VASP, 4 runs (98 to 102 atoms): 127 to 278 s each on 16 vCPUs (AMD EPYC, Intel Xeon).", "r²SCAN optical spectrum in VASP, 4 runs (98 to 102 atoms): 464 to 947 s each on 16 vCPUs (AMD EPYC, Intel Xeon).", "r²SCAN+rVV10 force constants in VASP, with no result: 281 s on 16 vCPUs (AMD EPYC)."]}